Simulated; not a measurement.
{"formula": "Nb6Mo5Ga", "space_group": "Immm", "property": "electric field gradients and quadrupole couplings", "method": {"name": "r²SCAN", "program": "dft", "known_error": "In our tests on 74 crystals, 83 quadrupole couplings of various elements lay typically 10% from the measured ones, and within 25% four times in five, though small ones can be far off."}, "notes": ["The gradients are for atoms at rest. Vzz is the tensor's principal value of largest size. A coupling is the size of eQVzz/h, for the isotope's tabulated quadrupole moment Q (Stone, IAEA, INDC(NDS)-0833, 2021). A site's number counts its element's sites in the structure's order."], "caution": "Some of these results are doubtful; see the notes after them.", "values": {"sites": {"Nb1": {"Vzz_1e21_V_per_m2": 3.82, "asymmetry": 0.28, "isotope": "93Nb", "quadrupole_coupling_size_MHz": 29.6, "highest_NQR_line_MHz": 4.9}, "Nb2": {"Vzz_1e21_V_per_m2": 2.22, "asymmetry": 0.97, "isotope": "93Nb", "quadrupole_coupling_size_MHz": 17.2, "highest_NQR_line_MHz": 2.63}, "Mo1": {"Vzz_1e21_V_per_m2": 7.08, "asymmetry": 0.15, "isotope": "95Mo", "quadrupole_coupling_size_MHz": 3.76, "highest_NQR_line_MHz": 1.12}, "Mo2": {"Vzz_1e21_V_per_m2": 0.89, "asymmetry": 0.08, "isotope": "95Mo", "quadrupole_coupling_size_MHz": 0.473, "highest_NQR_line_MHz": 0.142}, "Mo3": {"Vzz_1e21_V_per_m2": 3.12, "asymmetry": 0.98, "isotope": "95Mo", "quadrupole_coupling_size_MHz": 1.66, "highest_NQR_line_MHz": 0.44}, "Ga": {"Vzz_1e21_V_per_m2": 0.74, "asymmetry": 0.3, "Vzz_axis": "along b", "isotope": "69Ga", "quadrupole_coupling_size_MHz": 3.05, "highest_NQR_line_MHz": 1.55}}}, "structure": {"cell": {"a": 4.524, "b": 6.472, "c": 13.676}, "sites": [["Nb", "4g", 0, 0.2413, 0], ["Nb", "8l", 0, 0.253, 0.3317], ["Mo", "2b", 0, 0.5, 0.5], ["Mo", "4i", 0, 0, 0.1685], ["Mo", "4j", 0.5, 0, 0.3397], ["Ga", "2c", 0.5, 0.5, 0]], "relaxed_in": "r²SCAN", "starting_structure": "a calculated one from the Alexandria database"}, "ground_state": {"method": "r²SCAN", "program": "dft", "energy_above_hull_meV_per_atom": 41, "magnetic_order": "none"}, "notes_on_the_results": {"notes": ["At Ga, a coarser mesh of k-points changes the gradient by 10%.", "By Löwdin's projections, Ga's p orbital along the axis of Vzz holds 0.85 electrons, and the two across it 0.86 each on average. These counts move charge from anions to cations, so they compare only between sites with like neighbours, and to about 0.03 electron. In our tests an imbalance of under 0.2 electron followed the gradient poorly.", "At Nb1, Nb2, Mo1, Mo2 and Mo3, a coarser mesh of k-points may change the gradient by up to a quarter, or by 0.04 × 10²¹ V/m² where it is small.", "Where the asymmetry is near 1, Vzz's sign and axis say little."]}, "run_times": {"this_property": ["r²SCAN single point with electric field gradients, 2 runs (12 atoms): 11 s (480 k-points) and 16 s (960 k-points) on 16 vCPUs (AMD EPYC).", "r²SCAN single point (12 atoms, 480 k-points): 14 s on 16 vCPUs (AMD EPYC).", "Together these used 11 vCPU-minutes."]}}